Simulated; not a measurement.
{"material": "Sb₂Te₃ on phosphorene", "family": "stacked monolayers of unlike semiconductors", "design": {"first": "phosphorene", "second": "Sb2Te3"}, "what": "The band offsets of one monolayer on another. The barrier for an electron is the second sheet's conduction edge less the first's, and for a hole the first's valence edge less the second's. Where a sheet's two faces are of different elements, the one named last faces the other sheet. A polar sheet's free structure may be given either way up. No sheet's stability was tested. Structures are Cartesian, in Å.", "method": "Each free sheet is relaxed in r²SCAN+rVV10 within its structure type, after a rough relaxation in PBEsol. Its band edges against the vacuum are HSE06's, with r²SCAN's shift by spin–orbit coupling. A slightly strained common cell, relaxed in r²SCAN+rVV10, adds the dipole that joining makes. It stands for a twisted or incommensurate stack, on which the spacing and binding depend. The sheets' mixing of states and screening of each other are left out, as are excitons, and an alloy is one ordered cell. All is in VASP, without spin polarisation.", "check_against_measurements": {"summary": "No barrier for electrons was scored against a measurement in this family. Five between dichalcogenides of Mo, W or Pt were missed by 0.07 eV on average (Baranowski 2017, Li 2021, Catanzaro 2023, Zhao 2024, Zhang 2025). The one that was found for another sheet, from MoS₂ into BN, is converted from two measurements for holes that disagree (Xing 2020, Huberich 2026), and the calculation is 1.3 eV under their mean. The barrier for holes failed its check, mostly through doubtful measurements that it missed by up to 2.8 eV, as from WSe₂ into SnS₂ (Zribi 2019). It was 0.4 to 0.5 eV too small into BN from three dichalcogenides (Ulstrup 2019, Sushko 2020, Magorrian 2022), and 0.4 too large from MoSe₂ into PbI₂ (Xiao 2020). From WS₂ into GaS it is 0.97 eV, against 0.58 for stoichiometric GaS and 0.92 for a sulphur-poor film (Lu 2021). The least change below is a guess from those misses. No binding energy was checked.", "properties": {"barrier for electrons": {"bar": "unchecked", "least_change_taken_as_resolved": "0.6 eV"}}, "failed": {"barrier for holes": "an error in a change of 1.12 eV, against a bar of 0.35 and 1.07 for predicting no change, mostly through three doubtful measurements among nine"}}, "caution": "Some of these results are doubtful; see the notes after them.", "first": {"name": "phosphorene", "formula": "P", "structure_type": "puckered, like black phosphorus", "edges_against_the_facing_vacuum_eV": {"r2SCAN": {"valence": -5.189, "conduction": -4.121}, "HSE06": {"valence": -5.442, "conduction": -3.887}, "HSE06_with_spin_orbit_shift": {"valence": -5.441, "conduction": -3.887}}, "edges_in_this_cell's_zone": ["0.09 Å⁻¹ from Γ", "Γ"], "gap_eV": 1.554, "least_direct_gap_eV": 1.555, "vacuum_rise_from_far_to_facing_side_eV": 0.0, "before_relaxing": {"symbols": ["P", "P", "P", "P"], "cell": [[3.2956, 0.0, 0.0], [0.0, 4.5368, 0.0], [0.0, 0.0, 16.0972]], "positions": [[0.0, 0.362944, 9.0972], [1.6478, 1.905456, 9.0972], [1.6478, 2.631344, 7.0], [0.0, -0.362944, 7.0]]}, "relaxed": {"symbols": ["P", "P", "P", "P"], "cell": [[3.280529, 0.0, 0.0], [0.0, 4.582374, 0.0], [0.0, 0.0, 16.082284]], "positions": [[0.0, 0.414175, 9.082284], [1.640265, 1.877012, 9.082284], [1.640265, 2.705361, 7.0], [0.0, 4.168199, 7.0]]}}, "second": {"name": "Sb2Te3", "formula": "Sb2Te3", "structure_type": "five planes, like Bi₂Te₃", "edges_against_the_facing_vacuum_eV": {"r2SCAN": {"valence": -5.108, "conduction": -4.169}, "HSE06": {"valence": -5.252, "conduction": -4.156}, "HSE06_with_spin_orbit_shift": {"valence": -5.186, "conduction": -4.468}}, "edges_in_this_cell's_zone": ["0.35 Å⁻¹ from Γ", "Γ"], "gap_eV": 0.718, "least_direct_gap_eV": 0.953, "vacuum_rise_from_far_to_facing_side_eV": 0.0, "before_relaxing": {"symbols": ["Te", "Sb", "Te", "Sb", "Te"], "cell": [[4.245, 0.0, 0.0], [-2.1225, 3.676278, 0.0], [0.0, 0.0, 19.66]], "positions": [[0.0, 0.0, 7.0], [0.0, 2.450852, 8.415], [2.1225, 1.225426, 9.83], [0.0, 0.0, 11.245], [0.0, 2.450852, 12.66]]}, "relaxed": {"symbols": ["Te", "Sb", "Te", "Sb", "Te"], "cell": [[4.262789, 0.0, 0.0], [-2.131394, 3.691684, 0.0], [0.0, 0.0, 21.381159]], "positions": [[0.0, 0.0, 7.0], [0.0, 2.461122, 8.701821], [2.131394, 1.230561, 10.690579], [-0.0, 0.0, 12.679337], [0.0, 2.461122, 14.381159]]}}, "alignment": "type I, with both carriers lowest in Sb₂Te₃", "barriers_from_first_into_second_eV": {"electron": -0.676, "hole": -0.16}, "stack": {"principal_strains": [[0.0268, -0.0029], [0.0029, -0.0248]], "spacing_A": 3.442, "rigid_binding_meV_per_A2": 17.38, "rise_of_second_sheet_by_the_dipole_eV": -0.096, "before_relaxing": {"symbols": ["P", "P", "P", "P", "P", "P", "P", "P", "P", "P", "P", "P", "P", "P", "P", "P", "P", "P", "P", "P", "P", "P", "P", "P", "P", "P", "P", "P", "P", "P", "P", "P", "Te", "Sb", "Te", "Sb", "Te", "Te", "Sb", "Te", "Sb", "Te", "Te", "Sb", "Te", "Sb", "Te", "Te", "Sb", "Te", "Sb", "Te", "Te", "Sb", "Te", "Sb", "Te", "Te", "Sb", "Te", "Sb", "Te", "Te", "Sb", "Te", "Sb", "Te", "Te", "Sb", "Te", "Sb", "Te"], "cell": [[11.069205, 0.0, 0.0], [-1.840524, 11.123503, 0.0], [0.0, 0.0, 26.964443]], "positions": [[7.884101, 1.013416, 9.082284], [5.72234, 0.377022, 9.082284], [3.506341, 10.746482, 7.0], [4.341947, 8.719648, 7.0], [6.963839, 6.575168, 9.082284], [4.802078, 5.938773, 9.082284], [4.426603, 5.184731, 7.0], [5.262209, 3.157897, 7.0], [4.886734, 2.403854, 9.082284], [2.724973, 1.76746, 9.082284], [2.349498, 1.013417, 7.0], [1.344581, 10.110086, 7.0], [3.966472, 7.965605, 9.082284], [1.804711, 7.329211, 9.082284], [1.429236, 6.575169, 7.0], [2.264843, 4.548335, 7.0], [1.889367, 3.794292, 9.082284], [-0.272394, 3.157897, 9.082284], [10.421336, 2.403855, 7.0], [0.187738, 0.377022, 7.0], [9.040943, 10.746481, 9.082284], [6.879183, 10.110086, 9.082284], [6.503707, 9.356044, 7.0], [7.339314, 7.329211, 7.0], [0.969105, 9.356043, 9.082284], [-1.192656, 8.719649, 9.082284], [9.501074, 7.965606, 7.0], [-0.732524, 5.938773, 7.0], [9.961205, 5.18473, 9.082284], [7.799445, 4.548335, 9.082284], [7.42397, 3.794293, 7.0], [8.259576, 1.767459, 7.0], [8.845227, 7.122189, 19.964443], [7.307114, 5.268272, 18.262622], [6.462455, 7.585668, 16.273864], [8.845227, 7.122189, 14.285106], [7.307114, 5.268272, 12.583284], [8.151773, 2.950876, 19.964443], [6.61366, 1.096959, 18.262622], [5.769001, 3.414355, 16.273864], [8.151773, 2.950876, 14.285106], [6.61366, 1.096959, 12.583284], [5.617795, 9.903065, 19.964443], [4.079682, 8.049148, 18.262622], [3.235022, 10.366544, 16.273864], [5.617795, 9.903065, 14.285106], [4.079682, 8.049148, 12.583284], [4.924341, 5.731751, 19.964443], [3.386228, 3.877834, 18.262622], [2.541568, 6.19523, 16.273864], [4.924341, 5.731751, 14.285106], [3.386228, 3.877834, 12.583284], [4.230886, 1.560438, 19.964443], [0.85225, 10.830024, 18.262622], [1.848114, 2.023917, 16.273864], [4.230886, 1.560438, 14.285106], [0.85225, 10.830024, 12.583284], [1.696908, 8.512627, 19.964443], [0.158795, 6.65871, 18.262622], [-0.685864, 8.976106, 16.273864], [1.696908, 8.512627, 14.285106], [0.158795, 6.65871, 12.583284], [1.003454, 4.341313, 19.964443], [10.534546, 2.487397, 18.262622], [9.689887, 4.804793, 16.273864], [1.003454, 4.341313, 14.285106], [10.534546, 2.487397, 12.583284], [0.31, 0.17, 19.964443], [8.000568, 9.439586, 18.262622], [8.996433, 0.633479, 16.273864], [0.31, 0.17, 14.285106], [8.000568, 9.439586, 12.583284]]}, "relaxed": {"symbols": ["P", "P", "P", "P", "P", "P", "P", "P", "P", "P", "P", "P", "P", "P", "P", "P", "P", "P", "P", "P", "P", "P", "P", "P", "P", "P", "P", "P", "P", "P", "P", "P", "Te", "Sb", "Te", "Sb", "Te", "Te", "Sb", "Te", "Sb", "Te", "Te", "Sb", "Te", "Sb", "Te", "Te", "Sb", "Te", "Sb", "Te", "Te", "Sb", "Te", "Sb", "Te", "Te", "Sb", "Te", "Sb", "Te", "Te", "Sb", "Te", "Sb", "Te", "Te", "Sb", "Te", "Sb", "Te"], "cell": [[11.069205, 0.0, 0.0], [-1.840524, 11.123503, 0.0], [0.0, 0.0, 27.02479]], "positions": [[7.872014, 1.017445, 9.128797], [5.743274, 0.36777, 9.128356], [3.488566, 10.747807, 7.039596], [4.365718, 8.724208, 7.0], [6.948861, 6.575361, 9.138662], [4.820326, 5.946859, 9.138943], [4.41228, 5.179423, 7.065575], [5.28026, 3.157628, 7.05875], [4.872407, 2.399156, 9.139736], [2.742182, 1.774789, 9.14583], [2.326231, 1.010232, 7.068221], [1.368379, 10.11672, 7.051891], [3.954707, 7.976565, 9.076905], [1.836871, 7.326679, 9.12717], [1.407391, 6.569849, 7.057274], [2.29026, 4.552077, 7.052745], [1.859705, 3.800328, 9.123529], [-0.256849, 3.15689, 9.081829], [10.394484, 2.395661, 7.012362], [0.206667, 0.376739, 7.059272], [9.014153, 10.749456, 9.14178], [6.885276, 10.108927, 9.127031], [6.488477, 9.35254, 7.041985], [7.361299, 7.331528, 7.058982], [0.958282, 9.3492, 9.125828], [-1.169539, 8.7223, 9.137871], [9.480504, 7.966734, 7.060507], [-0.714665, 5.9479, 7.059184], [9.935451, 5.176684, 9.127071], [7.813479, 4.538041, 9.116119], [7.400672, 3.790714, 7.036882], [8.273208, 1.767315, 7.043007], [8.844363, 7.161096, 20.023838], [7.306961, 5.277711, 18.305422], [6.461663, 7.588922, 16.296466], [8.850813, 7.109423, 14.28255], [7.306429, 5.236143, 12.579185], [8.154232, 2.987662, 20.023438], [6.612724, 1.111452, 18.300872], [5.768244, 3.414409, 16.308624], [8.152037, 2.935353, 14.295733], [6.612197, 1.071283, 12.574506], [5.61898, 9.935643, 20.02266], [4.082533, 8.065513, 18.302643], [3.238276, 10.366996, 16.299193], [5.61851, 9.892921, 14.298953], [4.08125, 8.005019, 12.579694], [4.925743, 5.764759, 20.021748], [3.389386, 3.892895, 18.30392], [2.538977, 6.194337, 16.296808], [4.916068, 5.720197, 14.301847], [3.394978, 3.843117, 12.556766], [4.230363, 1.59223, 20.021354], [0.854753, 10.842597, 18.306205], [1.849126, 2.025405, 16.293946], [4.219085, 1.550774, 14.282967], [0.850388, 10.80077, 12.557789], [1.695913, 8.546142, 20.023367], [0.15961, 6.672755, 18.306613], [-0.684232, 8.972867, 16.29885], [1.68079, 8.499267, 14.282058], [0.157306, 6.630586, 12.550333], [1.001423, 4.376954, 20.02479], [10.536695, 2.504249, 18.307069], [9.694305, 4.802611, 16.294893], [1.002417, 4.325976, 14.279538], [10.530481, 2.44032, 12.569522], [0.310337, 0.207238, 20.02317], [8.00183, 9.451301, 18.310128], [8.995797, 0.634254, 16.295577], [0.313091, 0.15191, 14.292353], [8.007788, 9.399936, 12.568461]]}}, "notes_on_the_results": {"warnings": ["One barrier is too near zero for this method to settle the type of alignment."]}, "run_times": ["r²SCAN+rVV10 relaxation of a free sheet in VASP, on 10×7 k-points (4 atoms): 327 s on 16 vCPUs (Intel Xeon).", "r²SCAN and HSE06 bands of a free sheet in VASP, on 14×10 k-points (4 atoms): 232 s on 16 vCPUs (AMD EPYC).", "r²SCAN bands of a free sheet with spin–orbit coupling in VASP, on 42×30 k-points (4 atoms): 852 s on 16 vCPUs (AMD EPYC).", "r²SCAN+rVV10 relaxation of a free sheet in VASP, on 8×8 k-points (5 atoms): 645 s on 16 vCPUs (Intel Xeon).", "r²SCAN and HSE06 bands of a free sheet in VASP, on 12×12 k-points (5 atoms): 214 s on 16 vCPUs (Intel Xeon).", "r²SCAN bands of a free sheet with spin–orbit coupling in VASP, on 24×24 k-points (5 atoms): 425 s on 16 vCPUs (AMD EPYC).", "r²SCAN+rVV10 search for the stack's spacing in VASP, on 2×2 k-points (72 atoms): 789 s on 60 vCPUs (Intel Xeon).", "r²SCAN+rVV10 relaxation of the stack in VASP, on 2×2 k-points (72 atoms): 3,638 s on 60 vCPUs (Intel Xeon).", "r²SCAN+rVV10 energy and dipole of the stack in VASP, on 2×2 k-points (72 atoms): 396 s on 60 vCPUs (AMD EPYC).", "r²SCAN+rVV10 energy and dipole of the stack's lower sheet in VASP, on 2×2 k-points (32 atoms): 116 s on 60 vCPUs (AMD EPYC).", "r²SCAN+rVV10 energy and dipole of the stack's upper sheet in VASP, on 2×2 k-points (40 atoms): 170 s on 60 vCPUs (Intel Xeon)."]}